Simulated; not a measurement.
{"formula": "PtAuSe4", "space_group": "C2/m", "property": "orbital make-up of the electronic states", "method": {"name": "r²SCAN+rVV10, with Löwdin's projections of the states", "program": "our DFT code", "known_error": "In our tests on 61 crystals, our DFT code and VASP agreed within 0.05 eV on a centre and 1 point on a share nine times in ten, but another choice of orbitals often changes a share by 10 to 60% of itself, and typically moves a centre by 0.1 eV, or by 0.3 for an early metal's d and 0.7 for a metal's p."}, "notes": ["Our DFT code projects the states on free atoms' orbitals, made orthogonal by Löwdin's method, and our own script averages over energy, so counts and shares are approximate.", "A shell's centre is the mean energy of the middle 80% of its filled states, over all its element's atoms, and its marks are the means around their 10% and 90% points. Its count includes its share of the bonds, so a formally empty shell has one too.", "Energies are from the Fermi level, and states are counted down to −12 eV, or −17 for Se 4p. A shell may have gaps between its marks, so its centre is a mean and needn't be a level. Weight in a distant band can pull a mark far out, and the centre too.", "Densities of states are of both spins, and are converged to about 5%, except beside narrow peaks and in dips. Those at the Fermi level are averaged over about 0.1 eV, so beside a steep edge they take in its tail.", "The rest of the states lies in shells that aren't named, such as most elements' outer s, or in no orbital, as between the atoms. Most metals' empty p shells aren't projected on, so their neighbours' counts and shares take in part of that weight.", "These states are calculated without spin–orbit coupling, which would split Au 5d, Pt 5d and Se 4p."], "values": {"filled_shells": {"Pt 5d": {"electrons_per_atom": 8.5, "centre_eV": -4.36, "lower_mark_eV": -6.4, "upper_mark_eV": -2.3}, "Au 5d": {"electrons_per_atom": 9.3, "centre_eV": -4.98, "lower_mark_eV": -6.5, "upper_mark_eV": -3.0}, "Se 4p": {"electrons_per_atom": 4.3, "centre_eV": -3.95, "lower_mark_eV": -6.8, "upper_mark_eV": -1.1}}, "states_at_the_fermi_level_per_eV_per_atom": 0.32, "mean_states_per_eV_per_atom_in_ranges_from_the_fermi_level": {"−1.5 to 0 eV": 0.36, "−0.3 to 0 eV": 0.3, "0 to 0.3 eV": 0.37, "0 to 1.5 eV": 0.52}, "shares_at_the_fermi_level_percent": {"Se 4p": 73, "Au 5d": 11, "Pt 5d": 9, "the rest": 8}, "states_at_the_fermi_level_per_eV_per_atom_of_its_element": {"Pt 5d": 0.17, "Au 5d": 0.21, "Se 4p": 0.35}}, "structure": {"cell": {"a": 11.764, "b": 3.79, "c": 6.665, "beta": 123.72}, "sites": [["Pt", "2a", 0, 0, 0], ["Au", "2d", 0, 0.5, 0.5], ["Se", "4i", 0.1488, 0, 0.837], ["Se", "4i", 0.3737, 0, 0.7094]], "relaxed_in": "r²SCAN+rVV10", "starting_structure": "a calculated one from the Alexandria database"}, "ground_state": {"method": "r²SCAN+rVV10", "program": "our DFT code", "energy_above_hull_meV_per_atom": 47, "magnetic_order": "none"}, "notes_on_the_results": {"notes": ["Within 1.5 eV of the Fermi level the density of states, per eV and atom and averaged over about 0.1 eV, is highest (0.69) at +1.30 eV. Within 1.5 eV of the Fermi level it is lowest (0.27) at −0.35 eV."]}, "run_times": {"this_property": ["Our DFT code, r²SCAN+rVV10 single point with density of states (6 atoms, 11×11×11 k-mesh, 20×20×20 k-mesh for the density of states): 60 s on 16 vCPUs (AMD EPYC)."]}}